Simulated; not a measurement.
{"formula": "YScZr2P4", "space_group": "P2/m", "property": "Bader charges", "method": {"name": "r²SCAN, with Bader's analysis of the density", "program": "our DFT code", "known_error": "In our tests on over 100 crystals, our DFT code's and VASP's mean charges of an element differed by 0.01 e in the median, and by about 0.3 e at most, in perchlorates, where our DFT code's match a calculation with all the electrons."}, "notes": ["A Bader charge is not an oxidation state: in a salt it's usually smaller, and in an alloy it also counts how the atoms share the space.", "Our own script averages the atoms' charges, and gives any maximum of the density on a bond between two like atoms of a non-metal or metalloid to those atoms.", "Electrons between the atoms, as in an electride, count as an atom's unless the density has a maximum there."], "structure": {"cell": {"a": 6.573, "b": 3.797, "c": 6.636, "beta": 109.29}, "sites": [["Y", "1a", 0, 0, 0], ["Sc", "1e", 0.5, 0.5, 0], ["Zr", "1f", 0, 0.5, 0.5], ["Zr", "1g", 0.5, 0, 0.5], ["P", "2m", 0.2547, 0, 0.7451], ["P", "2n", 0.2597, 0.5, 0.2598]], "relaxed_in": "r²SCAN", "starting_structure": "a calculated one from the Alexandria database"}, "values": {"mean_charges_e": {"Y": 1.76, "Sc": 1.68, "Zr": 1.82, "P": -1.77}, "mean_basin_volumes_Å3": {"Y": 14.2, "Sc": 10.9, "Zr": 13.7, "P": 26.0}}, "ground_state": {"method": "r²SCAN", "program": "our DFT code", "energy_above_hull_meV_per_atom": 26, "magnetic_order": "none"}, "run_times": {"this_property": ["Our DFT code, r²SCAN single point with Bader charges (8 atoms, 616 k-points): 10 s on 16 vCPUs (AMD EPYC)."]}}